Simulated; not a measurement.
{"formula": "LaYPtAg", "space_group": "F-43m", "property": "Bader charges", "method": {"name": "r²SCAN, with Bader's analysis of the density", "program": "our DFT code", "known_error": "In our tests on over 100 crystals, our DFT code's and VASP's mean charges of an element differed by 0.01 e in the median, and by about 0.3 e at most, in perchlorates, where our DFT code's match a calculation with all the electrons."}, "notes": ["A Bader charge is not an oxidation state: in a salt it's usually smaller, and in an alloy it also counts how the atoms share the space.", "Our own script averages the atoms' charges, and gives any maximum of the density on a bond between two like atoms of a non-metal or metalloid to those atoms.", "Electrons between the atoms, as in an electride, count as an atom's unless the density has a maximum there.", "The values leave out spin–orbit coupling."], "values": {"mean_charges_e": {"La": 1.42, "Y": 1.67, "Pt": -2.0, "Ag": -1.1}, "mean_basin_volumes_Å3": {"La": 21.6, "Y": 16.5, "Pt": 32.1, "Ag": 26.2}}, "structure": {"cell": {"a": 7.278}, "sites": [["La", "4a", 0, 0, 0], ["Y", "4b", 0.5, 0.5, 0.5], ["Pt", "4c", 0.25, 0.25, 0.25], ["Ag", "4d", 0.75, 0.75, 0.75]], "relaxed_in": "r²SCAN", "starting_structure": "a calculated one from the Alexandria database"}, "ground_state": {"method": "r²SCAN", "program": "our DFT code", "energy_above_hull_meV_per_atom": 96, "magnetic_order": "none"}, "run_times": {"this_property": ["Our DFT code, r²SCAN single point with Bader charges (4 atoms, 13×13×13 k-mesh): 14 s on 4 vCPUs (AMD EPYC)."]}}